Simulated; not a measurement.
{"title": "Diffusion of Be through RuTi, by Ru vacancies", "series": ["Be in intermetallic compounds, on a host atom's site", "Guests in RuTi, on the Ru site"], "method": "Plane-wave PAW DFT in our DFT code, in a neutral periodic cell of the ideal crystal, of fixed size, at 0 K, with no zero-point energy or spin–orbit coupling. The learned potential PET-OMat-S 1.0 proposed starting structures, and gives none of the values. r²SCAN relaxed them with quicker settings: a 2×2×2 k-mesh, a smearing of 0.2 eV, coarser grids, larger cores for a host's late metals, and plane waves that fade out around 390 eV. r²SCAN's energies are single points at those structures, on a 5×5×5 mesh (interpolated from a coarser one) with that cutoff at 450 eV and a search for lower electronic and magnetic states, and are extrapolated from a smearing of 0.1 eV to none. PBEsol, RPBE and optB86b-vdW gave single points on the coarse mesh, with spin only where r²SCAN has moments and with those structures stretched to each one's own lattice, and take r²SCAN's correction for the mesh.", "search": "The potential found 7 forms and tried 42 paths between them. r²SCAN then made 7 relaxations, screened the saddles that could matter by single points, and made 4 climbing-image elastic bands, from bent starts. No saddle's vibrations were calculated. The search allows one vacancy, within 5.6 Å of the guest, and at most one host atom on a wrong site, so it leaves out clusters of vacancies. This is diffusion through the perfect lattice, while in a real film grain boundaries are often much faster.", "definitions": "The migration barrier is the highest saddle of the lowest path found on which the guest can travel without end, over the defect's lowest form. The pair has to travel as a whole, so the vacancy must also get round the guest, or leave it and come back. A binding energy is positive where the two attract. The activation energies are the highest saddle over the lone guest on its site, with and without the cost of making the vacancy, and hold at low temperature while few guests are paired. But where a vacancy costs less than the binding energy, most guests on these sites are paired in equilibrium, so the one with equilibrium vacancies counts from the pair, and equals the migration barrier. Clusters aren't allowed for. A guest that prefers another sort of site has to pay that difference too. A removed host atom goes to a reservoir at either of two limits. Each is where the host meets that pure element (hexagonal close-packed Ru; hexagonal close-packed Ti) or, if that comes first, where the other element's vacancies cost nothing. Each method has its own limits, which are named as in r²SCAN. These are outer bounds, which ignore antisites, the host's other compounds and any that the guest would form. A relaxation volume is by how much the defect would swell a free crystal, and directions are on the conventional cell's three axes.", "known_errors": "Against measurements, the main method's activation energies with equilibrium vacancies, taken at a pure element's chemical potential or midway between the two and not at these records' narrower limits, were 51% off on average (2.25 eV, and at worst 101% too high, for Mo in MoSi₂) for 10 cases in TiC, ZrC, NbC, NiAl, MoSi₂, TiSi₂, CoSi₂ and TiN, and 9 were too high. That misses our mark for the values. The other functionals erred alike. The cell's size and the search's limits explain a part. The rest, which wasn't tested, is probably that real samples are off stoichiometry, and diffuse by clusters of defects or along boundaries. So diffusion in a real film may be many decades faster. The barrier wasn't checked apart from the other terms. In tests, a final mesh 1.6 times as dense moved 9 barriers by 0.01 eV on average (0.4% of their size, and 0.03 eV at most), and 21 vacancies' formation energies by 0.03 eV on average (1.4% of their size, and 0.13 eV at most). Cells of twice the size moved 14 barriers by 0.09 eV on average (3.0% of their size, and 0.39 eV at most), and 12 vacancies' formation energies by 0.07 eV on average (2.3% of their size, and 0.29 eV at most). VASP in our DFT code's place moved 7 barriers by 0.01 eV on average (0.3% of their size, and 0.02 eV at most), and 4 vacancies' formation energies by 0.01 eV on average (0.3% of their size, and 0.02 eV at most). The search can miss a lower path or form. Of 53 routes that a test searched again, twice as hard and with other potentials, 4 ended with a saddle or a resting form over 0.1 eV lower, and 2 with one that much higher, by up to 23% of the barrier. Binding energies are less sure in proportion. The denser mesh moved 7 of them by 0.03 eV on average (9% of their size, and 0.06 eV at most), and the larger cells moved 10 by 0.04 eV (10%, and 0.14 eV at most).", "doubts": ["Some of these results are doubtful; see the notes after them."], "host": {"name": "RuTi", "structure": "CsCl type", "space_group": "Pm-3m (221)", "r²SCAN lattice constants, Å": [3.066, 3.066, 3.066], "r²SCAN bulk modulus, GPa": 229, "supercell": "108 sites, at least 13.01 Å from their images", "formation energy, eV per atom": {"r²SCAN": -0.85, "PBEsol": -0.75, "RPBE": -0.74, "optB86b-vdW": -0.76}, "r²SCAN mean Bader charges, e": {"Ru": -1.45, "Ti": 1.45}, "r²SCAN chemical potentials, in eV from the pure elements'": {"Ru-rich": {"Ru": 0.0, "Ti": -1.7}, "Ti-rich": {"Ru": -1.7, "Ti": 0.0}}}, "values": {"migration barrier, eV": {"r²SCAN": 4.16, "PBEsol": 3.92, "RPBE": 3.72, "optB86b-vdW": 3.77}, "vacancy's formation energy, eV": {"against pure Ru": {"r²SCAN": 2.89, "PBEsol": 2.72, "RPBE": 2.51, "optB86b-vdW": 2.67}, "Ru-rich": {"r²SCAN": 2.89, "PBEsol": 2.72, "RPBE": 2.51, "optB86b-vdW": 2.67}, "Ti-rich": {"r²SCAN": 1.19, "PBEsol": 1.21, "RPBE": 1.03, "optB86b-vdW": 1.14}}, "activation energy with equilibrium vacancies, eV": {"Ru-rich": {"r²SCAN": 7.04, "PBEsol": 6.62, "RPBE": 6.23, "optB86b-vdW": 6.43}, "Ti-rich": {"r²SCAN": 5.34, "PBEsol": 5.11, "RPBE": 4.75, "optB86b-vdW": 4.9}}, "binding energy of the lowest pair, eV": {"r²SCAN": 0.01, "PBEsol": 0.01, "RPBE": 0.0, "optB86b-vdW": 0.0}, "activation energy at a fixed concentration of vacancies, eV": {"r²SCAN": 4.15, "PBEsol": 3.91, "RPBE": 3.72, "optB86b-vdW": 3.76}, "r²SCAN binding energy of a pair 5.31 Å apart, eV": 0.01, "directions": "That barrier is for travel in all three dimensions.", "agreement": "r²SCAN, PBEsol, RPBE and optB86b-vdW put the migration barrier from 3.72 to 4.16 eV, a spread of 11% of r²SCAN's value."}, "rates": {"about": "Each is log₁₀ of a rate in s⁻¹, as ν exp(−E/kT) with that functional's energy. ν is 3.6 THz, the frequency in a sine-shaped well of the limiting hop's r²SCAN height, length and mass. That leaves out the entropy and the number of equivalent hops, which can add two or more decades, and an error of 0.1 eV is 0.75 decades at 400 °C.", "one pair's passages over the highest saddle": {"100 °C": {"r²SCAN": -43.6, "PBEsol": -40.3, "RPBE": -37.7, "optB86b-vdW": -38.3}, "400 °C": {"r²SCAN": -18.6, "PBEsol": -16.8, "RPBE": -15.3, "optB86b-vdW": -15.7}, "800 °C": {"r²SCAN": -7.0, "PBEsol": -5.8, "RPBE": -4.9, "optB86b-vdW": -5.1}}}, "the lowest form, in r²SCAN": {"form": "The guest is on a site of Ru, 0.03 Å from its centre. Empty site: Ru (5.3 Å from the guest).", "guest's nearest atoms' distances, Å": {"Ti": [2.63, 2.63, 2.63, 2.66, 2.66, 2.66, 2.67, 2.68], "Ru": [3.01, 3.02, 3.02, 3.05, 3.06, 3.06]}, "guest's Bader charge, e": 0.12, "guest's Bader volume, Å³": 9.5, "guest's moment, μB": 0.0, "relaxation volume, Å³": -5.6, "atoms around the guest (x y z from it, Å)": "Ti -1.51 -1.54 1.51; Ti 1.54 1.51 1.51; Ti -1.51 1.51 -1.54; Ti 1.55 -1.55 1.51; Ti -1.51 -1.55 -1.55; Ti 1.55 1.51 -1.55; Ti 1.54 -1.54 -1.54; Ti -1.55 1.55 1.55; Ru 0.02 -0.02 3.01; Ru -3.02 -0.02 -0.02; Ru 0.02 3.02 -0.02; Ru 0.02 -0.02 -3.05; Ru 0.02 -3.06 -0.02; Ru 3.06 -0.02 -0.02"}, "the highest saddle, in r²SCAN": {"on a hop in which": "an atom of Ru moves 3.1 Å", "that atom's nearest atoms' distances, Å": {"Be": [2.19], "Ti": [2.32, 2.39, 2.61, 2.79]}, "guest's nearest atoms' distances, Å": {"Ru": [2.19, 2.26, 2.32, 2.49, 2.57, 2.82], "Ti": [2.57, 2.63]}, "guest's Bader charge, e": 1.4, "guest's Bader volume, Å³": 2.8, "guest's moment, μB": 0.01, "relaxation volume, Å³": -2.7, "atoms around the guest (x y z from it, Å)": "Ru 0.03 -1.73 -1.33; Ru -1.50 1.07 1.32; Ru 1.61 1.04 1.31; Ru -1.43 1.00 -1.77; Ru 1.55 1.02 -1.79; Ti 0.06 2.56 -0.23; Ti 1.40 -1.94 1.09; Ru -1.44 -2.06 1.28; Ti 0.03 -0.47 2.82; Ti -2.84 -0.57 -0.31; Ti 3.04 -0.53 -0.36; Ti 0.06 -0.50 -3.38"}, "path": {"about": "Energies here are r²SCAN's with the quicker settings, over form A, which is the lowest with the final ones. These hops can be repeated without end, and each round advances the guest by 1.77 Å along [1 1 -1] on average.", "forms": {"A": {"energy, eV": 0.0, "form": "The guest is on a site of Ru, 0.03 Å from its centre. Empty site: Ru (5.3 Å from the guest)."}, "B": {"energy, eV": 0.04, "form": "The guest is on a site of Ru, 0.03 Å from its centre. Empty site: Ru (4.3 Å from the guest)."}, "C": {"energy, eV": 1.67, "form": "The guest is on a site of Ti, 0.18 Å from its centre. Empty or shared site: Ru (2.7 Å from the guest). An atom of Ti (2.6 Å from the guest) stands on a site of Ru."}, "D": {"energy, eV": 2.04, "form": "The guest is on a site of Ti, 0.27 Å from its centre. Empty or shared site: Ru (2.9 Å from the guest). An atom of Ti (2.7 Å from the guest) stands on a site of Ru."}}, "hops": [{"from": "B", "to": "C", "in which": "the guest moves 2.64 Å and an atom of Ti moves 2.44 Å", "top, eV": null, "note": "Its top wasn't converged in DFT, but was judged to lie below the highest."}, {"from": "C", "to": "D", "in which": "an atom of Ru moves 3.1 Å", "top, eV": 4.25}, {"from": "D", "to": "D", "in which": "an atom of Ti moves 2.93 Å", "top, eV": 3.14}, {"from": "D", "to": "C", "in which": "an atom of Ru moves 3.1 Å", "top, eV": 4.25}, {"from": "C", "to": "B", "in which": "the guest moves 2.64 Å and an atom of Ti moves 2.44 Å", "top, eV": null, "note": "Its top wasn't converged in DFT, but was judged to lie below the highest."}]}, "notes_on_the_results": {"doubts": ["The final run for the highest saddle fell 0.12 eV into another electronic or magnetic state, and the atoms weren't relaxed again.", "The final run for another saddle fell 0.13 eV into another electronic or magnetic state, and the atoms weren't relaxed again.", "A host atom's hop limits the path, and atoms can take wrong sites well under its top. Cycles with two host atoms on wrong sites weren't tried, so the barrier is an upper bound."]}, "run_times": ["r²SCAN relaxation of the perfect supercell, in our DFT code (108 atoms): 68 s on 16 vCPUs (AMD EPYC).", "r²SCAN single points at the full cutoff, on the fine mesh with a search for lower electronic states, and on the coarse mesh, in our DFT code, 2 runs (107 to 108 atoms): 961 to 1,206 s each on 16 vCPUs (AMD EPYC).", "single points in PBEsol, RPBE, optB86b-vdW, in our DFT code, 2 runs (107 to 108 atoms): 183 to 217 s each on 8 vCPUs (AMD EPYC).", "relaxations of a reference crystal or molecule in each functional, in our DFT code, 8 runs (2 atoms): 6 to 18 s each on 8 vCPUs (AMD EPYC, Intel Xeon).", "a search for forms and paths with the learned potential PET-OMat-S 1.0, which only proposes structures (107 atoms): 639 s on 8 vCPUs (AMD EPYC).", "a stretch of the search for the lowest path, which is many r²SCAN relaxations and elastic bands, in our DFT code (107 atoms): 147 s on one H100.", "r²SCAN single points at the full cutoff, on the fine mesh with a search for lower electronic states, and on the coarse mesh, in our DFT code, 6 runs (107 to 108 atoms): 41 to 49 s each on one H100.", "single points in PBEsol, RPBE, optB86b-vdW, in our DFT code, 2 runs (107 to 108 atoms): 12 to 88 s each on one H100.", "a search for single sites' forms with the learned potential PET-OMat-S 1.0, which only proposes structures, 2 runs (107 to 108 atoms): 41 to 382 s each on 4 vCPUs (AMD EPYC).", "r²SCAN relaxations of one site, in our DFT code, 2 runs (107 to 108 atoms): 60 to 92 s each on 8 vCPUs (AMD EPYC, AMD EPYC 9755)."]}